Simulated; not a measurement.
{"material": "amorphous Si₀.₆Al₀.₄O₁.₅₄N₀.₁₇ on 4H-SiC", "family": "amorphous insulators on GaN and silicon carbide", "design": {"channel": "4H-SiC", "host": "Si", "guest": "Al", "share": 0.4, "nitrogen": 0.1}, "what": "one cell of amorphous Si₀.₆Al₀.₄O₁.₅₄N₀.₁₇", "formula": "Al18N8O69Si27", "method": "Quenched from the melt with the learned potential PET-MAD, which also gave the vibrations, and relaxed with its cell in r²SCAN (our DFT code). The gap with vibrations is from one snapshot, so its difference from the gap at rest is noisy. A gap is at Γ. It passes over one filled level for every 20 anions, and up to as many empty ones that are spread over fewer than ten atoms. The optical permittivity is from r²SCAN in VASP.", "check_against_measurements": {"summary": "Barriers for holes were compared with 18 photoemission values from three groups, mostly of simple oxides on GaN. A change of insulator within one group's values was 0.63 eV off, against 1.03 eV for predicting no change, but among the metal oxides alone it was hardly better than predicting no change. Barriers for electrons failed the same check (1.6 eV off, no better than no change), and oxynitrides, the interface's own dipole and the other properties are unchecked.", "properties": {"barrier for holes": {"bar": "missed, with an error in a change of 0.63 eV, where 0.5 was allowed and predicting no change gives 1.03", "least_change_taken_as_resolved": "0.65 eV"}}, "failed": {"barrier for electrons": "an error in a change of 1.63 eV, against a bar of 0.50 and 1.60 for predicting no change"}}, "known_limit": "Against 12 measured cases on GaN and SiC, ten of this method's conduction edges were within about 0.8 eV, as often high as low. MgO's was about 3 eV too low, and that of an oxide of Al and Ti 1.5 eV too high. So a change in the barrier for electrons between insulators was no better than predicting none.", "caveats": ["By our own rule, a cell is partly crystallised if its cations' strongest Bragg peak is over half a perfect crystal's. Glassy ones have 0.15 to 0.4 of it, and some lie between.", "The hybrid's gaps of these glasses can miss those of real films by about 2 eV either way. Silica's is 9.9 eV against a measured 8.9 (Afanas'ev and Stesmans, 2000), and MgO's barriers on GaN are 2.3 eV for holes and 0.1 for electrons, against a measured 1.2 and 2.8 (Supardan and colleagues, 2019)."], "quench_ps": 13.8, "partly_crystallised": false, "density_g_cm3": 2.459, "optical_permittivity_zz": 2.392, "gap_ev": {"r2scan": 4.943, "hse06": 5.96, "dielectric_dependent_pbe0": 8.367, "dielectric_dependent_pbe0_with_vibrations": 8.096}, "cations": {"Al": {"anions_around": 4.167, "median_bond_angstrom": 1.787}, "Si": {"anions_around": 4.0, "median_bond_angstrom": 1.628}}, "largest_force_left_ev_angstrom": 0.048, "structure_from_learned_potential": {"lattice_angstrom": [[11.895, 0.0, 0.0], [0.0, 11.895, 0.0], [0.0, 0.0, 11.895]], "sites_fractional": [["O", 0.7494, 0.0397, 0.7432], ["O", 0.3798, 0.4541, 0.2557], ["N", 0.7359, 0.3142, 0.0282], ["O", 0.1421, 0.586, 0.1742], ["Si", 0.5706, 0.8689, 0.6637], ["O", 0.1079, 0.9141, 0.1219], ["O", 0.8016, 0.2851, 0.8212], ["Al", 0.6757, 0.6817, 0.7091], ["Al", 0.7112, 0.0529, 0.247], ["Si", 0.0077, 0.9788, 0.8121], ["O", 0.0321, 0.0704, 0.3199], ["O", 0.2344, 0.0079, 0.574], ["O", 0.5468, 0.3599, 0.1537], ["Al", 0.6917, 0.0304, 0.4664], ["O", 0.625, 0.9737, 0.3435], ["Al", 0.1185, 0.6417, 0.0297], ["O", 0.9993, 0.3204, 0.9456], ["O", 0.4794, 0.5748, 0.4647], ["O", 0.3299, 0.8613, 0.1333], ["Al", 0.9304, 0.1025, 0.4126], ["O", 0.6666, 0.1849, 0.2079], ["O", 0.4049, 0.8241, 0.4023], ["O", 0.1597, 0.8004, 0.6216], ["Si", 0.6917, 0.2789, 0.8978], ["O", 0.7142, 0.8324, 0.6764], ["N", 0.3064, 0.6276, 0.6651], ["Al", 0.2877, 0.5554, 0.1906], ["O", 0.8657, 0.6131, 0.2166], ["O", 0.4307, 0.0633, 0.3984], ["O", 0.3879, 0.581, 0.8533], ["Al", 0.2949, 0.218, 0.8126], ["Si", 0.2183, 0.9154, 0.6712], ["O", 0.199, 0.8064, 0.295], ["O", 0.4003, 0.9892, 0.9417], ["Al", 0.3218, 0.492, 0.7529], ["Si", 0.062, 0.8385, 0.0184], ["O", 0.7945, 0.5618, 0.0231], ["N", 0.9846, 0.723, 0.0646], ["Si", 0.2207, 0.9015, 0.1981], ["O", 0.3868, 0.2199, 0.5422], ["Si", 0.4068, 0.9853, 0.8074], ["O", 0.9949, 0.3035, 0.7011], ["O", 0.5722, 0.2796, 0.6692], ["O", 0.7781, 0.5685, 0.4144], ["Si", 0.4349, 0.3307, 0.2235], ["O", 0.705, 0.9459, 0.9362], ["Si", 0.6544, 0.0283, 0.8412], ["O", 0.9713, 0.1066, 0.8257], ["Si", 0.2333, 0.2468, 0.0818], ["O", 0.2428, 0.0161, 0.2651], ["Si", 0.6708, 0.3061, 0.1543], ["Si", 0.4302, 0.6272, 0.974], ["O", 0.608, 0.1723, 0.4881], ["O", 0.4709, 0.2752, 0.3412], ["O", 0.5965, 0.373, 0.8578], ["N", 0.3385, 0.8768, 0.7401], ["Si", 0.5116, 0.3682, 0.7518], ["Si", 0.8567, 0.6821, 0.0934], ["O", 0.243, 0.6747, 0.4572], ["O", 0.6973, 0.6605, 0.848], ["O", 0.5592, 0.5976, 0.0097], ["O", 0.6313, 0.1542, 0.8895], ["O", 0.1675, 0.7648, 0.9692], ["O", 0.7865, 0.2404, 0.6045], ["Si", 0.4654, 0.1836, 0.4411], ["Si", 0.0671, 0.4122, 0.0144], ["O", 0.2031, 0.1808, 0.4073], ["N", 0.7381, 0.752, 0.0584], ["O", 0.1533, 0.186, 0.1743], ["Si", 0.0309, 0.4909, 0.5029], ["O", 0.1816, 0.3755, 0.0782], ["O", 0.7572, 0.4076, 0.213], ["Al", 0.7353, 0.5451, 0.2805], ["Si", 0.6832, 0.6442, 0.978], ["Al", 0.8294, 0.4233, 0.0765], ["N", 0.5468, 0.9609, 0.771], ["O", 0.7315, 0.5768, 0.6298], ["O", 0.6758, 0.3967, 0.5087], ["O", 0.9272, 0.9094, 0.7222], ["O", 0.9686, 0.2058, 0.5045], ["O", 0.0896, 0.5263, 0.949], ["O", 0.3587, 0.6547, 0.277], ["Al", 0.256, 0.1487, 0.5432], ["Si", 0.8078, 0.941, 0.6714], ["O", 0.0322, 0.5096, 0.3694], ["Al", 0.4527, 0.608, 0.5987], ["Si", 0.1948, 0.6744, 0.5844], ["O", 0.6004, 0.581, 0.2536], ["O", 0.1331, 0.9686, 0.765], ["O", 0.5738, 0.9333, 0.5406], ["Si", 0.1303, 0.342, 0.6689], ["O", 0.9945, 0.9158, 0.9317], ["N", 0.5254, 0.7297, 0.6789], ["O", 0.9729, 0.4427, 0.1202], ["O", 0.3549, 0.2588, 0.1433], ["O", 0.7944, 0.0918, 0.3661], ["O", 0.1866, 0.4295, 0.7521], ["O", 0.0783, 0.5986, 0.5742], ["O", 0.5592, 0.8844, 0.0919], ["Al", 0.9394, 0.2451, 0.8366], ["Al", 0.4277, 0.8799, 0.0305], ["Al", 0.494, 0.9352, 0.4068], ["Si", 0.9098, 0.2966, 0.5837], ["O", 0.3823, 0.3424, 0.795], ["O", 0.4764, 0.4827, 0.6843], ["O", 0.427, 0.7595, 0.9333], ["O", 0.1162, 0.3883, 0.5419], ["N", 0.9007, 0.4347, 0.545], ["O", 0.3678, 0.106, 0.7624], ["O", 0.3362, 0.5873, 0.0595], ["Al", 0.0085, 0.546, 0.2331], ["Al", 0.3831, 0.7323, 0.7751], ["O", 0.7624, 0.9627, 0.1481], ["O", 0.2425, 0.2103, 0.9512], ["Al", 0.4767, 0.5688, 0.3235], ["Si", 0.6609, 0.2765, 0.5688], ["Si", 0.1582, 0.1177, 0.2963], ["Si", 0.7698, 0.4989, 0.5272], ["Si", 0.6897, 0.8902, 0.061], ["Si", 0.3017, 0.7489, 0.3615], ["O", 0.8111, 0.983, 0.5425], ["O", 0.2034, 0.2266, 0.6772]]}, "structure_after_r2scan": {"lattice_angstrom": [[11.769, -0.277, -0.045], [-0.277, 11.808, 0.027], [-0.045, 0.027, 11.959]], "sites_fractional": [["O", 0.7595, 0.0448, 0.7398], ["O", 0.3782, 0.4473, 0.2524], ["N", 0.7336, 0.3155, 0.0276], ["O", 0.1435, 0.5832, 0.1743], ["Si", 0.5722, 0.8717, 0.6614], ["O", 0.1165, 0.919, 0.1142], ["O", 0.8059, 0.2886, 0.8228], ["Al", 0.6791, 0.6854, 0.7063], ["Al", 0.7111, 0.0552, 0.2452], ["Si", 0.0151, 0.9804, 0.811], ["O", 0.021, 0.0558, 0.3361], ["O", 0.2336, 0.008, 0.5732], ["O", 0.54, 0.3551, 0.1454], ["Al", 0.6882, 0.0367, 0.463], ["O", 0.6229, 0.9723, 0.3406], ["Al", 0.1272, 0.6426, 0.0313], ["O", 0.0048, 0.314, 0.95], ["O", 0.4757, 0.5723, 0.4654], ["O", 0.3398, 0.8781, 0.1389], ["Al", 0.9204, 0.0894, 0.43], ["O", 0.6568, 0.1812, 0.2031], ["O", 0.4033, 0.8184, 0.4014], ["O", 0.1587, 0.7981, 0.6243], ["Si", 0.6934, 0.2814, 0.8964], ["O", 0.7182, 0.8388, 0.6698], ["N", 0.306, 0.6269, 0.6632], ["Al", 0.286, 0.5446, 0.187], ["O", 0.8673, 0.6127, 0.2152], ["O", 0.427, 0.0596, 0.3968], ["O", 0.3864, 0.585, 0.853], ["Al", 0.2892, 0.2127, 0.8173], ["Si", 0.2208, 0.9155, 0.6714], ["O", 0.1988, 0.7997, 0.2853], ["O", 0.41, 0.9927, 0.9397], ["Al", 0.3219, 0.4914, 0.7537], ["Si", 0.07, 0.8382, 0.0136], ["O", 0.7941, 0.5653, 0.0209], ["N", 0.9928, 0.7209, 0.0631], ["Si", 0.2242, 0.9052, 0.1982], ["O", 0.3839, 0.2211, 0.537], ["Si", 0.4127, 0.9888, 0.8063], ["O", 0.9927, 0.3027, 0.7027], ["O", 0.5641, 0.2781, 0.6704], ["O", 0.7824, 0.5687, 0.4144], ["Si", 0.431, 0.3243, 0.2216], ["O", 0.7165, 0.9503, 0.9336], ["Si", 0.6638, 0.0301, 0.8384], ["O", 0.9801, 0.1073, 0.8282], ["Si", 0.2222, 0.2386, 0.0867], ["O", 0.2344, 0.0162, 0.274], ["Si", 0.6643, 0.3038, 0.1504], ["Si", 0.4302, 0.6311, 0.9736], ["O", 0.6027, 0.1731, 0.4881], ["O", 0.4733, 0.2751, 0.3393], ["O", 0.5999, 0.3743, 0.8549], ["N", 0.3427, 0.8778, 0.7377], ["Si", 0.5087, 0.3674, 0.7529], ["Si", 0.8614, 0.6839, 0.0928], ["O", 0.2345, 0.674, 0.4561], ["O", 0.6999, 0.667, 0.8456], ["O", 0.5596, 0.6006, 0.0074], ["O", 0.6339, 0.1532, 0.8859], ["O", 0.1767, 0.7678, 0.9676], ["O", 0.7778, 0.2387, 0.6084], ["Si", 0.4616, 0.1823, 0.4384], ["Si", 0.0688, 0.4106, 0.0199], ["O", 0.1945, 0.1826, 0.4085], ["N", 0.7464, 0.757, 0.0565], ["O", 0.1365, 0.1778, 0.1781], ["Si", 0.03, 0.4881, 0.5027], ["O", 0.182, 0.3722, 0.0873], ["O", 0.7511, 0.4085, 0.2127], ["Al", 0.7341, 0.5447, 0.2823], ["Si", 0.6862, 0.6492, 0.9751], ["Al", 0.8255, 0.4284, 0.0789], ["N", 0.5526, 0.9637, 0.7678], ["O", 0.7365, 0.5824, 0.6284], ["O", 0.6704, 0.3986, 0.5123], ["O", 0.9342, 0.9157, 0.7144], ["O", 0.9642, 0.2013, 0.5136], ["O", 0.0983, 0.5241, 0.9527], ["O", 0.3543, 0.6463, 0.2785], ["Al", 0.2491, 0.1509, 0.5425], ["Si", 0.8147, 0.9489, 0.666], ["O", 0.0312, 0.5076, 0.3697], ["Al", 0.4512, 0.6075, 0.5977], ["Si", 0.1933, 0.6735, 0.585], ["O", 0.5992, 0.581, 0.2571], ["O", 0.1423, 0.9713, 0.7676], ["O", 0.5752, 0.9369, 0.5386], ["Si", 0.1288, 0.3396, 0.6681], ["O", 0.9985, 0.9091, 0.9255], ["N", 0.5274, 0.7308, 0.6778], ["O", 0.9714, 0.4427, 0.1204], ["O", 0.3455, 0.2451, 0.1496], ["O", 0.7897, 0.1032, 0.3654], ["O", 0.1851, 0.427, 0.7543], ["O", 0.0737, 0.5963, 0.5776], ["O", 0.5681, 0.8864, 0.0885], ["Al", 0.9416, 0.2439, 0.8386], ["Al", 0.4335, 0.885, 0.0308], ["Al", 0.4917, 0.9343, 0.4042], ["Si", 0.9049, 0.2936, 0.5867], ["O", 0.3792, 0.3413, 0.8005], ["O", 0.4745, 0.4833, 0.6867], ["O", 0.4297, 0.764, 0.9344], ["O", 0.1167, 0.3882, 0.5421], ["N", 0.8982, 0.4317, 0.546], ["O", 0.369, 0.1087, 0.7651], ["O", 0.334, 0.5899, 0.0589], ["Al", 0.0087, 0.5463, 0.2344], ["Al", 0.3845, 0.7329, 0.7731], ["O", 0.7715, 0.9703, 0.1488], ["O", 0.2336, 0.2052, 0.9554], ["Al", 0.4736, 0.5657, 0.3252], ["Si", 0.654, 0.2771, 0.5716], ["Si", 0.1449, 0.1115, 0.3025], ["Si", 0.7711, 0.5007, 0.5285], ["Si", 0.7001, 0.8952, 0.0592], ["Si", 0.2972, 0.7423, 0.3571], ["O", 0.8189, 0.9943, 0.5359], ["O", 0.2003, 0.2247, 0.6767]]}, "run_times": ["r²SCAN and HSE06 on the channel's crystal in our DFT code (8 atoms): 8 s on 16 vCPUs (Intel Xeon).", "melt, quench and vibrations of the glass with PET-MAD, 6 runs (122 atoms): 3,260 to 3,949 s each on 4 vCPUs (AMD EPYC).", "r²SCAN relaxation of the glass in our DFT code, 6 runs (122 atoms): 110 to 464 s each on 16 vCPUs (AMD EPYC, Intel Xeon).", "levels of the glass in our DFT code, once with HSE06 and twice with dielectric-dependent PBE0, 6 runs (122 atoms): 209 to 330 s each on 16 vCPUs (AMD EPYC, Intel Xeon).", "melt and quench of the insulator on the channel with PET-MAD, 10 runs (288 atoms): 616 to 1,134 s each on 16 vCPUs (Intel Xeon).", "r²SCAN relaxation of the stack in our DFT code, 10 runs (384 atoms): 142 to 555 s each on 16 vCPUs (AMD EPYC, Intel Xeon)."]}